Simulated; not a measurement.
{"formula": "Ho2NiSn6", "space_group": "Cmmm", "property": "surface energy and work function", "of": {"face": "(1 1 0)", "terminations": ["Sn, with Ni at 0.29 Å beneath it as cut", "Sn, with Ho at 0.50 Å beneath it as cut"]}, "method": {"name": "r²SCAN on a slab", "program": "our DFT code", "known_error": "In our r²SCAN tests, work functions were 0.2 eV too low on average and up to 0.7 (37 faces of 16 crystals), and five elements' mean surface energies within 21% of measurement; compounds' are untested."}, "notes": ["The slab has no spin, so any moment that Ni would take up at the face is left out.", "The surface stress is rough: in our test on one face of a metal, it went from 0.8 to 1.9 N/m with the mesh and the thickness.", "The cut breaks 11.9 Ho–Sn (3.15 to 3.26 Å), 9.9 Sn–Sn (2.93 to 3.07 Å) and 4.0 Ni–Sn (2.67 Å) bonds per nm², for the two new faces together.", "The slab's two sides differ, so its energy and stress are their means, and any pair of numbers is in the order of the terminations.", "The slab is bare and stoichiometric. A learned potential (PET-OMat) chose its cut and starting positions, from which r²SCAN relaxed it, with its middle held. A reconstruction may have been missed, and no other thickness was tried.", "The values leave out spin–orbit coupling.", "The remaining notes are on the crystal's structure and ground state.", "Ho is calculated as trivalent, with its 4f electrons held in the core, so their moment and levels are left out. Its PAW file is pslibrary's, regenerated with an added f projector that was set by agreement with VASP.", "The ground state's values with spin–orbit coupling are our DFT code's without it, plus the changes that VASP finds in r²SCAN, since our DFT code can't add it with our PAW files that hold 4f electrons in the core."], "caution": "The crystal's structure or ground state is in some doubt; see the notes after the results.", "structure": {"cell": {"a": 4.317, "b": 22.728, "c": 4.376}, "sites": [["Ho", "4i", 0, 0.1758, 0], ["Ni", "2c", 0.5, 0, 0.5], ["Sn", "4i", 0, 0.4316, 0], ["Sn", "4j", 0, 0.0693, 0.5], ["Sn", "4j", 0, 0.2937, 0.5]], "relaxed_in": "r²SCAN", "starting_structure": "a calculated one from the Open Quantum Materials Database", "slab": {"atoms": 27, "thickness_A": 12.7, "surface_cell": {"a": 4.38, "b": 11.57, "gamma": 90.0}}}, "values": {"mean_surface_energy_J_per_m2": 0.88, "work_function_eV": [4.44, 4.11], "mean_tensile_surface_stress_averaged_over_directions_N_per_m": 1.3, "outer_atoms_move_out_from_slab_middle_A": [{"Sn": -0.01}, {"Sn": 0.08}]}, "ground_state": {"method": "r²SCAN", "program": "our DFT code", "energy_above_hull_meV_per_atom": 0, "magnetic_order_without_4f_moments": "none"}, "notes_on_the_results": {"notes": ["Another cut of this face gives 0.95 J/m².", "The remaining notes are on the crystal's structure and ground state.", "Learned potentials relaxed some other structures of this formula and put them higher, and DFT didn't calculate them, so one may still be lower."]}, "run_times": {"this_property": ["The learned potential PET-OMat, first guess at the structure, which DFT may not use (9 atoms): 11 s on 4 vCPUs (AMD EPYC).", "The learned potential PET-OMat, screening and relaxations of candidate slabs, 3 runs (at most 112 atoms): from 44 s (1 face) to 3.3 min (14 faces) on 16 vCPUs (AMD EPYC), summing to 4.8 min.", "Our DFT code, r²SCAN relaxation in a fixed cell, 5 runs (cell with vacuum): from 16 s (9 atoms, 81 k-points, 4 steps) to 87 s (27 atoms, 36 k-points, 6 steps) on 16 vCPUs (AMD EPYC), summing to 5.2 min.", "Our DFT code, r²SCAN single point (9 atoms, 169 k-points, cell with vacuum): 54 s on 4 vCPUs (AMD EPYC).", "Our DFT code, r²SCAN single point, 7 runs: from 23 s (9 atoms, 1,014 k-points) to 79 s (27 atoms, 65 k-points, cell with vacuum) on 16 vCPUs (AMD EPYC), summing to 5.1 min.", "Together these used 4.1 vCPU-hours.", "These runs were for 5 cuts of its faces together."]}}